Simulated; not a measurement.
{"formula": "LaRuAl4", "space_group": "Pmma", "property": "plasma frequency and Fermi velocity", "method": {"name": "r²SCAN", "program": "The DFT code and BoltzTraP2 26.3.1", "known_error": "In our tests on 28 metals, its plasma frequencies missed the measured ones by 13% in the median and were mostly too high, most of all in the magnets Fe and FeSn, at 1.7 and 2.6 times the measured."}, "notes": ["BoltzTraP2 interpolated the bands from 2736 irreducible k-points. The sums over the Fermi surface are at 300 K, without spin–orbit coupling. The plasma frequency is Drude's, unscreened. All electrons are taken to have one mean free path λ, which isn't calculated. Correlations that make electrons heavier are left out."], "values": {"plasma_frequency_eV": 3.51, "rms_fermi_velocity_1e5_m_per_s": 4.74, "resistivity_times_mean_free_path_1e-16_ohm_m2": 20.1, "lowest_plasma_frequency_eV": 3.18, "highest_plasma_frequency_eV": 4.03, "resistivity_times_mean_free_path_along_best_axis_1e-16_ohm_m2": 15.5, "resistivity_times_mean_free_path_along_worst_axis_1e-16_ohm_m2": 24.4}, "structure": {"cell": {"a": 7.804, "b": 4.173, "c": 7.093}, "sites": [["La", "2e", 0.25, 0, 0.3786], ["Ru", "2e", 0.25, 0, 0.8095], ["Al", "2a", 0, 0, 0], ["Al", "2f", 0.25, 0.5, 0.0397], ["Al", "4j", 0.0688, 0.5, 0.7057]], "relaxed_in": "r²SCAN", "starting_structure": "a calculated one from the Alexandria database"}, "ground_state": {"method": "r²SCAN", "program": "dft", "energy_above_hull_meV_per_atom": 37, "magnetic_order": "none"}, "notes_on_the_results": {"notes": ["The plasma frequency is 4.03 eV along b, 3.25 along a and 3.18 along c, with a root mean square of 3.51. On their own k-mesh, these sums have 0.40 states per eV and atom at the Fermi level.", "The resistivity times λ is 15.5 × 10⁻¹⁶ Ω m² along b, 22.9 along a and 24.4 along c, with a harmonic mean of 20.1."]}, "run_times": {"this_property": ["r²SCAN single point with band energies, 10 runs (12 atoms, 224 k-points): from 8 s (bands at 69 k-points) to 33 s (bands at 1,368 k-points) on 16 vCPUs (AMD EPYC), summing to 3.3 min.", "BoltzTraP2, band interpolation and Boltzmann transport, 5 runs (12 atoms): from 3 s (7 bands, 69 irreducible k-points) to 54 s (7 bands, 2,736 irreducible k-points) on 4 vCPUs (AMD EPYC), summing to 75 s.", "Together these used 58 vCPU-minutes."]}}